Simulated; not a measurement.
{"formula": "Sr3Ta6Si4O26", "space_group": "P-62m", "property": "Seebeck coefficient against doping and temperature", "of": {"carriers": "holes"}, "method": {"name": "Boltzmann equation at a constant relaxation time, on HSE06's bands with spin–orbit coupling, as our own script fitted them to its levels and r²SCAN's", "program": "The DFT code and BoltzTraP2 26.3.1", "known_error": "In our only tests with gaps over 1 eV in r²SCAN, on three oxides and TiCoSb, whose gaps reach 2.2 eV, it fell short of all 14 measured coefficients, typically by a third."}, "notes": ["BoltzTraP2 interpolated the bands from 135 k-points that symmetry leaves distinct, and misses further points near the edges by about 1 meV.", "Each mass is that of one parabolic band with as many holes and the same conductivity or Seebeck coefficient.", "The values without an axis are for grains of all orientations side by side.", "While one sign of carrier conducts, the coefficient depends on how the relaxation time changes with energy, and not on its length. The second set of values has scattering in proportion to the density of states, which in doped crystals missed measurements by more, nearly always falling short, and sometimes had the wrong sign.", "Doping only moves the Fermi level in the static crystal's bands, which is crude at 10²¹ per cm³. Phonon drag and polarons are left out, and whether the crystal can be so doped or so heated isn't calculated.", "The remaining notes are on the crystal's structure and ground state.", "In a wide-gap oxide of Ti, V, Nb, Ta, Mo or W, the gap in r²SCAN is typically 0 to 15% below the measured edge of absorption, by our tests."], "caution": "Some of these results are doubtful; see the notes after them.", "structure": {"cell": {"a": 8.932, "c": 7.633}, "sites": [["Sr", "3f", 0.3993, 0, 0], ["Ta", "6i", 0.7616, 0, 0.255], ["Si", "4h", "1/3", "2/3", 0.2891], ["O", "2d", "1/3", "2/3", 0.5], ["O", "3f", 0.7848, 0, 0], ["O", "3g", 0.713, 0, 0.5], ["O", "6i", 0.187, 0, 0.2713], ["O", "12l", 0.1774, 0.6868, 0.2061]], "relaxed_in": "r²SCAN", "starting_structure": "a measured one from the Crystallography Open Database"}, "values": {"net_doping_per_cm3": [1e+18, 1e+19, 1e+20, 1e+21], "seebeck_coefficient_microvolt_per_K": {"300 K": [788, 589, 390, 184], "600 K": [802, 604, 405, 200], "900 K": [834, 636, 438, 238]}, "seebeck_coefficient_with_scattering_by_density_of_states_microvolt_per_K": {"300 K": [797, 599, 400, 197], "600 K": [825, 626, 428, 226], "900 K": [868, 670, 471, 274]}, "seebeck_coefficient_by_axis_microvolt_per_K": {"a": {"300 K": [743, 545, 345, 136], "600 K": [794, 596, 398, 200], "900 K": [837, 639, 441, 246]}, "c": {"300 K": [799, 601, 402, 195], "600 K": [804, 606, 406, 201], "900 K": [834, 635, 437, 237]}}, "conductivity_over_relaxation_time_1e18_per_ohm_m_s": {"300 K": [0.0022, 0.022, 0.22, 2.1], "600 K": [0.0016, 0.016, 0.16, 1.5], "900 K": [0.0013, 0.013, 0.13, 1.3]}, "conductivity_over_relaxation_time_by_axis_1e18_per_ohm_m_s": {"a": {"300 K": [0.00069, 0.0069, 0.068, 0.58], "600 K": [0.00041, 0.0041, 0.041, 0.36], "900 K": [0.00033, 0.0033, 0.033, 0.31]}, "c": {"300 K": [0.0052, 0.052, 0.52, 5.3], "600 K": [0.0041, 0.041, 0.41, 3.9], "900 K": [0.0033, 0.033, 0.33, 3.2]}}, "fermi_level_below_the_valence_band_top_eV": {"300 K": [-0.19, -0.13, -0.07, 0.0], "600 K": [-0.41, -0.3, -0.18, -0.05], "900 K": [-0.65, -0.47, -0.29, -0.1]}, "conductivity_mass_in_electron_masses": {"300 K": [13, 13, 13, 13], "600 K": [17, 17, 17, 18], "900 K": [21, 21, 21, 22]}, "seebeck_mass_in_electron_masses": {"300 K": [9.8, 9.7, 9.6, 8.4], "600 K": [5.5, 5.5, 5.4, 4.8], "900 K": [4.7, 4.7, 4.6, 4.4]}, "highest_power_factor_over_relaxation_time_1e10_W_per_m_K2_s": {"300 K": 7.3, "600 K": 6.2, "900 K": 7.2}, "doping_at_that_power_factor_per_cm3": {"300 K": 9e+20, "600 K": 1e+21, "900 K": 1e+21}, "seebeck_coefficient_at_that_power_factor_microvolt_per_K": {"300 K": 195, "600 K": 200, "900 K": 238}, "gap_of_these_bands_eV": 4.72}, "ground_state": {"method": "r²SCAN", "program": "dft", "energy_above_hull_meV_per_atom": 5, "magnetic_order": "none"}, "notes_on_the_results": {"notes": ["The holes are so heavy that they may hop rather than move in bands, which the calculation assumes.", "The bands are r²SCAN's, corrected by a fit to HSE06's own levels at 34 k-points. Near the edges the fit misses a point that is left out of it by about 1 meV, on average.", "The bands have a gap of 4.72 eV, against a gap of 3.69 eV in r²SCAN with spin–orbit coupling.", "Within 0.3 eV of their top, the valence bands have maxima at Γ (one valley, shared by 2 bands) and at K (2 valleys, 0.14 eV lower). Valleys with a barrier of under 15 meV between them count as one.", "The highest power factor is sought among the dopings of 10¹⁷ to 10²¹ per cm³ that give the coefficient the carriers' own sign, and leave the Fermi level within 0.5 eV of the gap. At 600 and 900 K it is still rising at one of those limits."]}, "run_times": {"this_property": ["r²SCAN+SOC single point with band energies, 7 runs (39 atoms, 3×3×3 k-mesh): from 29 s (bands at 1 k-point) to 5.5 min (bands at 35 k-points) on 16 vCPUs (Intel Xeon), summing to 19 min.", "Gaussian-process model of a hybrid's correction to the bands, 3 runs: 1 to 2 s each on 4 vCPUs (AMD EPYC), summing to 5 s.", "HSE06+SOC single point with band energies, 5 runs (39 atoms, 12 k-points, bands at 6 k-points, light settings): 6.6 to 17 min each on 32 vCPUs (Intel Xeon), summing to 59 min.", "BoltzTraP2, band interpolation and Boltzmann transport (39 atoms, 56 bands, 135 irreducible k-points): 6 s on 4 vCPUs (AMD EPYC).", "BoltzTraP2, band interpolation and search for valleys (39 atoms, 56 bands, 135 irreducible k-points): 2 s on 4 vCPUs (AMD EPYC).", "Together these used 36 vCPU-hours."]}}